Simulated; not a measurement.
{"material": "amorphous Tm₀.₉La₀.₁O₁.₅ on Ga₂AsSb", "family": "amorphous insulators on silicon, germanium and other cubic channels", "design": {"channel": "Ga2AsSb", "host": "Tm", "guest": "La", "share": 0.1, "nitrogen": 0}, "what": "one periodic stack of amorphous Tm₀.₉La₀.₁O₁.₅ and Ga₂AsSb(001), with two interfaces", "formula": "Ga48La5Tm49As20O93Sb20", "method": "A stack is periodic, with two abrupt interfaces on Ga₂AsSb(001), and has no native oxide, interlayer, hydrogen or fixed charge. Both of the channel's faces end in Ga. The insulator has just enough extra anions to take the electrons of the faces' cut bonds. The channel is an unstrained, ordered cell of eight atoms, and not a random alloy. The insulator was melted and quenched between the faces by the learned potential PET-MAD, with every mass set to 25 u, under restraints that keep the channel whole, its back bonds free of anions, the anions apart and the film unpolarised. Then r²SCAN relaxed it for up to about eight steps at one k-point, with the channel's inner planes held, and lined up the two sides by the potentials at their atoms. The insulator's edges are medians over 6 cells of the glass alone, which PET-MAD quenched and r²SCAN relaxed. They are from PBE0 with 1/ε∞ of exact exchange, in one snapshot of PET-MAD's zero-point and 300 K vibrations. The channel's edges are HSE06's at r²SCAN's lattice, with the valence edge raised as spin–orbit coupling raises r²SCAN's. The code is our DFT code, but for the channel's lattice and spin–orbit shift and the glass's ε∞, which are VASP's.", "check_against_measurements": {"summary": "This method failed its check, against internal photoemission from one group on 12 channels and photoemission from seven groups on silicon. Between channels, a change in the insulator's conduction edge over the channel's valence edge was 0.68 eV off (root mean square), where 0.5 was allowed and predicting no change gives 0.70. A change of insulator was 0.69 eV off for electrons, against 0.64, and 0.87 for holes, against 0.92. Without silica, both were about twice as far off as predicting no change. Against internal photoemission, the conduction edges of insulators other than silica lay 0.5 eV too low on silicon, on average, and 0.5 eV too high on germanium. Barriers for holes were 0.7 eV too high on average, and Al₂O₃'s and HfO₂'s on silicon 0.9 to 2.3 eV too high. Nine of the alloy channels weren't compared, SiGe among them. The channel's gap, which the barrier for electrons subtracts, is unchecked, as are the density, the permittivity and the bonds.", "properties": {}}, "known_limit": "Where our DFT code holds a lanthanide's 4f shell in the core, it uses pslibrary's PAW files with an added f projector. That projector was set by agreement with VASP, so a repeat in VASP isn't wholly independent.", "caveats": ["The potential feels no long-range field, and it sets where the ions near the interface end up, and so the interface's dipole. Melting eight pairs again in r²SCAN moved their mean barriers by up to 0.7 eV, and the standard errors leave that out.", "A stack has a gap if r²SCAN gives it over 0.3 eV at its one k-point. The others are averaged in, and the mean is unsound if they are the majority.", "The learned potential treated Tm as Lu. DFT has Tm with its 4f shell in the core, so the edges leave out any 4f levels.", "By our own rule, a cell is partly crystallised if its cations' strongest Bragg peak is over half a perfect crystal's. Glassy ones have 0.15 to 0.4 of it, and some lie between.", "The hybrid's gaps of these glasses can miss those of real films by about 2 eV either way. Silica's is 9.9 eV against a measured 8.9 (Afanas'ev and Stesmans, 2000)."], "this_stack": {"electron_barrier_ev": 2.415, "hole_barrier_ev": 2.803, "r2scan_gap_at_one_k_point_ev": 1.148}, "mean_of_all_stacks": {"electron_barrier_ev": 2.437, "hole_barrier_ev": 2.782, "percent_with_a_gap": 100.0}, "partly_crystallised": false, "strongest_bragg_peak_of_the_cations": 0.23, "mean_atom_of_the_channel_faces": {"bonds_to_insulator_anions": 2.0, "bonds_to_insulator_cations": 0.062, "bonds_along_the_face": 0.0, "share_with_under_four_bonds": 0.062}, "largest_force_left_ev_angstrom": 0.03, "quench_ps": 14.4, "structure_from_learned_potential": {"lattice_angstrom": [[11.814, 0.0, 0.0], [0.0, 11.814, 0.0], [0.0, 0.0, 31.241]], "sites_fractional": [["Ga", 0.019, 0.9923, 0.4881], ["Ga", 0.2187, 0.2316, 0.4826], ["Ga", 0.9948, 0.4544, 0.4768], ["Ga", 0.2614, 0.7644, 0.4684], ["Ga", 0.4745, 0.9527, 0.4713], ["Ga", 0.7769, 0.2655, 0.4791], ["Ga", 0.5039, 0.4851, 0.4779], ["Ga", 0.7468, 0.7719, 0.4571], ["As", 0.123, 0.3602, 0.4268], ["Sb", 0.3764, 0.1304, 0.4321], ["As", 0.1218, 0.8763, 0.4259], ["Sb", 0.3741, 0.6094, 0.4262], ["As", 0.6401, 0.3801, 0.4296], ["Sb", 0.8771, 0.1093, 0.4296], ["As", 0.6073, 0.8726, 0.4172], ["Sb", 0.8839, 0.6171, 0.4294], ["Ga", 0.0009, 0.2389, 0.3789], ["Ga", 0.2406, 0.0024, 0.3802], ["Ga", 0.0121, 0.7496, 0.3789], ["Ga", 0.2355, 0.4954, 0.3784], ["Ga", 0.5158, 0.2551, 0.3818], ["Ga", 0.7401, 0.0047, 0.3769], ["Ga", 0.4982, 0.7348, 0.3753], ["Ga", 0.7434, 0.5021, 0.3789], ["As", 0.125, 0.125, 0.3309], ["Sb", 0.375, 0.375, 0.3309], ["As", 0.125, 0.625, 0.3309], ["Sb", 0.375, 0.875, 0.3309], ["As", 0.625, 0.125, 0.3309], ["Sb", 0.875, 0.375, 0.3309], ["As", 0.625, 0.625, 0.3309], ["Sb", 0.875, 0.875, 0.3309], ["Ga", 0.0087, 0.0, 0.2836], ["Ga", 0.2413, 0.25, 0.2836], ["Ga", 0.0087, 0.5, 0.2836], ["Ga", 0.2413, 0.75, 0.2836], ["Ga", 0.5087, 0.0, 0.2836], ["Ga", 0.7413, 0.25, 0.2836], ["Ga", 0.5087, 0.5, 0.2836], ["Ga", 0.7413, 0.75, 0.2836], ["As", 0.125, 0.375, 0.2363], ["Sb", 0.375, 0.125, 0.2363], ["As", 0.125, 0.875, 0.2363], ["Sb", 0.375, 0.625, 0.2363], ["As", 0.625, 0.375, 0.2363], ["Sb", 0.875, 0.125, 0.2363], ["As", 0.625, 0.875, 0.2363], ["Sb", 0.875, 0.625, 0.2363], ["Ga", 0.0087, 0.25, 0.1891], ["Ga", 0.2413, 0.0, 0.1891], ["Ga", 0.0087, 0.75, 0.1891], ["Ga", 0.2413, 0.5, 0.1891], ["Ga", 0.5087, 0.25, 0.1891], ["Ga", 0.7413, 0.0, 0.1891], ["Ga", 0.5087, 0.75, 0.1891], ["Ga", 0.7413, 0.5, 0.1891], ["As", 0.125, 0.125, 0.1418], ["Sb", 0.375, 0.375, 0.1418], ["As", 0.125, 0.625, 0.1418], ["Sb", 0.375, 0.875, 0.1418], ["As", 0.625, 0.125, 0.1418], ["Sb", 0.875, 0.375, 0.1418], ["As", 0.625, 0.625, 0.1418], ["Sb", 0.875, 0.875, 0.1418], ["Ga", 0.0076, 0.0017, 0.094], ["Ga", 0.2428, 0.2505, 0.0969], ["Ga", 0.005, 0.5065, 0.0942], ["Ga", 0.2365, 0.7512, 0.091], ["Ga", 0.514, 0.0033, 0.094], ["Ga", 0.7354, 0.253, 0.094], ["Ga", 0.5003, 0.5144, 0.0947], ["Ga", 0.7373, 0.7561, 0.0901], ["As", 0.1377, 0.3879, 0.053], ["Sb", 0.3826, 0.1368, 0.0493], ["As", 0.1158, 0.8797, 0.0422], ["Sb", 0.3789, 0.6439, 0.039], ["As", 0.6176, 0.3891, 0.0514], ["Sb", 0.8809, 0.1318, 0.0457], ["As", 0.6299, 0.8975, 0.041], ["Sb", 0.8843, 0.6377, 0.0406], ["Ga", 0.0502, 0.2416, 0.0096], ["Ga", 0.2457, 0.0124, 0.005], ["Ga", 0.9854, 0.7857, 0.9841], ["Ga", 0.2497, 0.4969, 0.9971], ["Ga", 0.4703, 0.3034, 0.0041], ["Ga", 0.7995, 0.9891, 0.989], ["Ga", 0.47, 0.827, 0.9952], ["Ga", 0.7374, 0.5046, 0.0037], ["Tm", 0.5413, 0.87, 0.7266], ["O", 0.684, 0.2463, 0.8833], ["O", 0.1026, 0.7625, 0.8375], ["Tm", 0.0101, 0.0939, 0.7993], ["Tm", 0.7563, 0.1804, 0.7228], ["Tm", 0.0063, 0.314, 0.6535], ["O", 0.7671, 0.7099, 0.8035], ["Tm", 0.4999, 0.1832, 0.6864], ["Tm", 0.7007, 0.5717, 0.8359], ["O", 0.7207, 0.5222, 0.5393], ["Tm", 0.2598, 0.0162, 0.7079], ["Tm", 0.5602, 0.4812, 0.7362], ["O", 0.2298, 0.6868, 0.5195], ["O", 0.3341, 0.1352, 0.9119], ["Tm", 0.7087, 0.7489, 0.9182], ["O", 0.1359, 0.0761, 0.588], ["Tm", 0.8818, 0.4767, 0.5657], ["O", 0.7443, 0.5257, 0.724], ["La", 0.9719, 0.879, 0.8698], ["O", 0.2215, 0.4541, 0.797], ["Tm", 0.7512, 0.4715, 0.6582], ["O", 0.1347, 0.102, 0.4986], ["La", 0.5052, 0.0943, 0.7942], ["Tm", 0.0592, 0.7114, 0.5441], ["O", 0.8975, 0.3498, 0.5054], ["Tm", 0.7359, 0.963, 0.662], ["La", 0.2367, 0.3195, 0.7358], ["O", 0.7278, 0.6561, 0.6279], ["O", 0.3849, 0.0531, 0.6513], ["O", 0.0909, 0.7054, 0.6113], ["O", 0.3528, 0.9252, 0.9724], ["Tm", 0.2832, 0.1718, 0.6175], ["Tm", 0.0106, 0.0344, 0.6379], ["O", 0.8829, 0.9003, 0.6286], ["O", 0.5424, 0.0506, 0.888], ["Tm", 0.9042, 0.7222, 0.6296], ["O", 0.5162, 0.5999, 0.5194], ["O", 0.5999, 0.2968, 0.7298], ["Tm", 0.0257, 0.1936, 0.5528], ["Tm", 0.8886, 0.4107, 0.7497], ["O", 0.5579, 0.2707, 0.9577], ["O", 0.1389, 0.1773, 0.668], ["O", 0.7613, 0.8796, 0.8727], ["O", 0.1238, 0.9217, 0.6731], ["O", 0.0479, 0.5255, 0.5268], ["O", 0.0228, 0.3562, 0.5863], ["Tm", 0.1756, 0.449, 0.5709], ["O", 0.7735, 0.4271, 0.8053], ["O", 0.5735, 0.8746, 0.6577], ["Tm", 0.1944, 0.6734, 0.8954], ["O", 0.7551, 0.3756, 0.6012], ["O", 0.889, 0.2308, 0.7727], ["O", 0.1161, 0.0027, 0.8469], ["O", 0.204, 0.292, 0.5378], ["Tm", 0.3955, 0.9578, 0.9043], ["O", 0.3556, 0.5944, 0.8751], ["Tm", 0.7295, 0.1976, 0.6008], ["Tm", 0.4491, 0.7211, 0.8306], ["O", 0.1548, 0.1338, 0.9836], ["La", 0.9643, 0.5114, 0.926], ["O", 0.558, 0.0029, 0.5166], ["Tm", 0.7997, 0.2648, 0.8311], ["Tm", 0.4856, 0.5935, 0.9237], ["O", 0.362, 0.1524, 0.7362], ["O", 0.5251, 0.4328, 0.8901], ["O", 0.315, 0.851, 0.5913], ["O", 0.295, 0.7111, 0.791], ["O", 0.2669, 0.3502, 0.8784], ["O", 0.0564, 0.3937, 0.7154], ["Tm", 0.2365, 0.9671, 0.5454], ["O", 0.898, 0.1124, 0.8574], ["O", 0.5212, 0.5472, 0.8013], ["O", 0.37, 0.2956, 0.6568], ["O", 0.0789, 0.8816, 0.5253], ["O", 0.8878, 0.6709, 0.5632], ["O", 0.32, 0.815, 0.8734], ["Tm", 0.4865, 0.945, 0.6009], ["O", 0.3527, 0.5137, 0.5818], ["O", 0.5378, 0.7602, 0.5836], ["O", 0.3712, 0.6675, 0.6529], ["O", 0.8028, 0.605, 0.895], ["O", 0.7388, 0.8499, 0.7278], ["O", 0.0431, 0.7536, 0.9301], ["Tm", 0.3847, 0.6837, 0.5573], ["O", 0.141, 0.2287, 0.7984], ["O", 0.9175, 0.1737, 0.612], ["O", 0.9477, 0.7344, 0.6971], ["O", 0.545, 0.8631, 0.797], ["Tm", 0.2511, 0.1532, 0.8478], ["O", 0.9144, 0.0575, 0.5274], ["O", 0.8186, 0.0794, 0.9411], ["O", 0.8196, 0.4132, 0.9648], ["O", 0.3723, 0.0845, 0.5629], ["Tm", 0.3527, 0.6712, 0.7276], ["O", 0.89, 0.0422, 0.6996], ["Tm", 0.5061, 0.18, 0.5304], ["O", 0.5275, 0.7821, 0.943], ["O", 0.677, 0.0078, 0.5928], ["Tm", 0.7344, 0.8919, 0.7991], ["O", 0.1837, 0.6756, 0.7074], ["Tm", 0.11, 0.3668, 0.8459], ["Tm", 0.5563, 0.6902, 0.6503], ["Tm", 0.4918, 0.2262, 0.8952], ["Tm", 0.95, 0.204, 0.9149], ["O", 0.9195, 0.9244, 0.7915], ["Tm", 0.7397, 0.9996, 0.5306], ["Tm", 0.2258, 0.8856, 0.8131], ["O", 0.4809, 0.3546, 0.5105], ["Tm", 0.3895, 0.4405, 0.8384], ["Tm", 0.0589, 0.5643, 0.688], ["O", 0.1756, 0.5528, 0.9503], ["Tm", 0.9858, 0.9025, 0.7251], ["O", 0.5593, 0.4955, 0.6542], ["O", 0.5843, 0.6747, 0.8753], ["O", 0.3562, 0.872, 0.4964], ["O", 0.1334, 0.9803, 0.7586], ["O", 0.9765, 0.5753, 0.7583], ["Tm", 0.6716, 0.3841, 0.9282], ["O", 0.8397, 0.3245, 0.69], ["O", 0.174, 0.4561, 0.6423], ["Tm", 0.358, 0.4772, 0.6513], ["O", 0.7024, 0.1906, 0.5243], ["Tm", 0.7206, 0.0578, 0.8828], ["O", 0.6809, 0.1433, 0.6621], ["O", 0.0876, 0.546, 0.8619], ["O", 0.4258, 0.2522, 0.8306], ["O", 0.632, 0.5528, 0.9619], ["O", 0.923, 0.523, 0.6419], ["O", 0.3457, 0.3776, 0.9766], ["O", 0.3553, 0.8635, 0.7168], ["Tm", 0.1267, 0.6133, 0.7968], ["O", 0.7014, 0.0842, 0.8121], ["O", 0.35, 0.0106, 0.8308], ["O", 0.0442, 0.3204, 0.9575], ["O", 0.9265, 0.3499, 0.875], ["Tm", 0.8161, 0.6822, 0.7404], ["La", 0.5642, 0.4349, 0.5734], ["Tm", 0.2236, 0.7814, 0.6484], ["O", 0.11, 0.2075, 0.8876], ["Tm", 0.2221, 0.267, 0.9384], ["O", 0.5926, 0.0483, 0.7278], ["O", 0.5389, 0.6813, 0.7199], ["O", 0.5507, 0.2418, 0.59], ["Tm", 0.6979, 0.6897, 0.5558], ["O", 0.3761, 0.483, 0.7217], ["O", 0.8435, 0.8483, 0.9658], ["O", 0.7468, 0.823, 0.5114]]}, "structure_after_r2scan": {"lattice_angstrom": [[11.814, 0.0, 0.0], [0.0, 11.814, 0.0], [0.0, 0.0, 31.241]], "sites_fractional": [["Ga", 0.0154, 0.9858, 0.4857], ["Ga", 0.2164, 0.2246, 0.4816], ["Ga", 0.9906, 0.4452, 0.4757], ["Ga", 0.2607, 0.7578, 0.4682], ["Ga", 0.4725, 0.9473, 0.47], ["Ga", 0.7734, 0.2579, 0.48], ["Ga", 0.5074, 0.4785, 0.4793], ["Ga", 0.7465, 0.7676, 0.4554], ["As", 0.122, 0.3552, 0.4262], ["Sb", 0.3746, 0.1262, 0.4313], ["As", 0.1236, 0.8715, 0.425], ["Sb", 0.3757, 0.604, 0.4273], ["As", 0.6409, 0.3764, 0.4302], ["Sb", 0.875, 0.1072, 0.4292], ["As", 0.6068, 0.8692, 0.4158], ["Sb", 0.885, 0.6136, 0.4288], ["Ga", 0.9995, 0.2372, 0.3786], ["Ga", 0.2398, 0.0008, 0.3799], ["Ga", 0.0118, 0.7482, 0.3783], ["Ga", 0.2346, 0.4939, 0.3788], ["Ga", 0.5146, 0.2536, 0.3824], ["Ga", 0.7388, 0.0032, 0.3768], ["Ga", 0.4951, 0.7307, 0.3752], ["Ga", 0.7415, 0.4998, 0.3788], ["As", 0.125, 0.125, 0.3309], ["Sb", 0.375, 0.375, 0.3309], ["As", 0.125, 0.625, 0.3309], ["Sb", 0.375, 0.875, 0.3309], ["As", 0.625, 0.125, 0.3309], ["Sb", 0.875, 0.375, 0.3309], ["As", 0.625, 0.625, 0.3309], ["Sb", 0.875, 0.875, 0.3309], ["Ga", 0.0087, 0.0, 0.2836], ["Ga", 0.2413, 0.25, 0.2836], ["Ga", 0.0087, 0.5, 0.2836], ["Ga", 0.2413, 0.75, 0.2836], ["Ga", 0.5087, 0.0, 0.2836], ["Ga", 0.7413, 0.25, 0.2836], ["Ga", 0.5087, 0.5, 0.2836], ["Ga", 0.7413, 0.75, 0.2836], ["As", 0.125, 0.375, 0.2363], ["Sb", 0.375, 0.125, 0.2363], ["As", 0.125, 0.875, 0.2363], ["Sb", 0.375, 0.625, 0.2363], ["As", 0.625, 0.375, 0.2363], ["Sb", 0.875, 0.125, 0.2363], ["As", 0.625, 0.875, 0.2363], ["Sb", 0.875, 0.625, 0.2363], ["Ga", 0.0087, 0.25, 0.1891], ["Ga", 0.2413, 0.0, 0.1891], ["Ga", 0.0087, 0.75, 0.1891], ["Ga", 0.2413, 0.5, 0.1891], ["Ga", 0.5087, 0.25, 0.1891], ["Ga", 0.7413, 0.0, 0.1891], ["Ga", 0.5087, 0.75, 0.1891], ["Ga", 0.7413, 0.5, 0.1891], ["As", 0.125, 0.125, 0.1418], ["Sb", 0.375, 0.375, 0.1418], ["As", 0.125, 0.625, 0.1418], ["Sb", 0.375, 0.875, 0.1418], ["As", 0.625, 0.125, 0.1418], ["Sb", 0.875, 0.375, 0.1418], ["As", 0.625, 0.625, 0.1418], ["Sb", 0.875, 0.875, 0.1418], ["Ga", 0.0072, 0.0015, 0.0939], ["Ga", 0.2465, 0.2463, 0.097], ["Ga", 0.0068, 0.5041, 0.0947], ["Ga", 0.2349, 0.751, 0.0914], ["Ga", 0.5141, 0.0038, 0.0937], ["Ga", 0.7376, 0.2494, 0.0944], ["Ga", 0.4998, 0.5149, 0.0955], ["Ga", 0.7379, 0.7546, 0.0909], ["As", 0.1377, 0.3818, 0.0539], ["Sb", 0.3844, 0.135, 0.0476], ["As", 0.1122, 0.874, 0.0431], ["Sb", 0.3764, 0.64, 0.0404], ["As", 0.6157, 0.3852, 0.0542], ["Sb", 0.8769, 0.126, 0.0449], ["As", 0.6274, 0.8907, 0.0419], ["Sb", 0.8807, 0.6301, 0.0427], ["Ga", 0.0488, 0.2355, 0.0111], ["Ga", 0.2446, 0.004, 0.0068], ["Ga", 0.9792, 0.7709, 0.9859], ["Ga", 0.2498, 0.4899, 0.9989], ["Ga", 0.4762, 0.3055, 0.0039], ["Ga", 0.7945, 0.9698, 0.9916], ["Ga", 0.4676, 0.8167, 0.9959], ["Ga", 0.734, 0.4957, 0.0061], ["Tm", 0.5429, 0.8563, 0.7288], ["O", 0.6906, 0.2282, 0.8877], ["O", 0.1032, 0.7472, 0.8403], ["Tm", 0.0112, 0.0758, 0.7991], ["Tm", 0.7538, 0.1652, 0.7237], ["Tm", 0.0037, 0.3044, 0.6532], ["O", 0.7591, 0.6894, 0.8052], ["Tm", 0.4963, 0.1707, 0.6882], ["Tm", 0.688, 0.5485, 0.8357], ["O", 0.7133, 0.503, 0.5371], ["Tm", 0.2587, 0.0012, 0.7096], ["Tm", 0.5513, 0.4704, 0.7346], ["O", 0.2263, 0.6791, 0.5188], ["O", 0.3398, 0.122, 0.9152], ["Tm", 0.7033, 0.7227, 0.9212], ["O", 0.1318, 0.0664, 0.5871], ["Tm", 0.875, 0.464, 0.5646], ["O", 0.7393, 0.5116, 0.7257], ["La", 0.9735, 0.8687, 0.8717], ["O", 0.2179, 0.4364, 0.7996], ["Tm", 0.7466, 0.4588, 0.6593], ["O", 0.1319, 0.0953, 0.4974], ["La", 0.5049, 0.077, 0.7971], ["Tm", 0.0491, 0.7019, 0.5397], ["O", 0.8966, 0.3393, 0.505], ["Tm", 0.7335, 0.9498, 0.662], ["La", 0.2307, 0.3048, 0.7367], ["O", 0.7199, 0.6382, 0.6252], ["O", 0.3802, 0.0389, 0.6525], ["O", 0.0827, 0.6919, 0.6068], ["O", 0.3495, 0.9138, 0.9744], ["Tm", 0.2797, 0.1587, 0.6188], ["Tm", 0.0079, 0.0242, 0.6378], ["O", 0.8814, 0.8865, 0.6294], ["O", 0.5461, 0.0367, 0.8914], ["Tm", 0.8966, 0.7061, 0.6276], ["O", 0.5155, 0.5949, 0.5207], ["O", 0.5962, 0.2874, 0.7287], ["Tm", 0.022, 0.1844, 0.5514], ["Tm", 0.8845, 0.3945, 0.7511], ["O", 0.5662, 0.2805, 0.9582], ["O", 0.1334, 0.1669, 0.6676], ["O", 0.7639, 0.8573, 0.8751], ["O", 0.1225, 0.9104, 0.6728], ["O", 0.0433, 0.5154, 0.5253], ["O", 0.0187, 0.3463, 0.5856], ["Tm", 0.1692, 0.4407, 0.5701], ["O", 0.7711, 0.4054, 0.8075], ["O", 0.569, 0.8638, 0.6591], ["Tm", 0.1937, 0.6611, 0.897], ["O", 0.7498, 0.3641, 0.6019], ["O", 0.8887, 0.2139, 0.7735], ["O", 0.1187, 0.9878, 0.8469], ["O", 0.1988, 0.285, 0.5363], ["Tm", 0.4001, 0.9406, 0.906], ["O", 0.3514, 0.5749, 0.8764], ["Tm", 0.7266, 0.1858, 0.6015], ["Tm", 0.4469, 0.7049, 0.8316], ["O", 0.1497, 0.1232, 0.9857], ["La", 0.9675, 0.4936, 0.9292], ["O", 0.5564, 0.9953, 0.5153], ["Tm", 0.8011, 0.2431, 0.8333], ["Tm", 0.4803, 0.5695, 0.9247], ["O", 0.3587, 0.1401, 0.7378], ["O", 0.5338, 0.423, 0.8876], ["O", 0.3097, 0.8425, 0.5895], ["O", 0.2885, 0.6906, 0.7923], ["O", 0.2672, 0.3351, 0.8807], ["O", 0.0524, 0.3805, 0.7166], ["Tm", 0.233, 0.9602, 0.5433], ["O", 0.9026, 0.0927, 0.86], ["O", 0.5152, 0.5327, 0.8012], ["O", 0.3649, 0.2832, 0.6585], ["O", 0.0752, 0.8733, 0.522], ["O", 0.8784, 0.6565, 0.5606], ["O", 0.3211, 0.7967, 0.8746], ["Tm", 0.4823, 0.9337, 0.6013], ["O", 0.3482, 0.5012, 0.582], ["O", 0.5322, 0.7529, 0.5836], ["O", 0.3653, 0.6604, 0.6502], ["O", 0.7845, 0.5608, 0.8976], ["O", 0.7392, 0.8348, 0.7297], ["O", 0.0374, 0.7418, 0.932], ["Tm", 0.3784, 0.6736, 0.5589], ["O", 0.1416, 0.2115, 0.8009], ["O", 0.9141, 0.1631, 0.6115], ["O", 0.9427, 0.7173, 0.6958], ["O", 0.5456, 0.8482, 0.7994], ["Tm", 0.254, 0.1373, 0.8508], ["O", 0.9112, 0.0481, 0.5259], ["O", 0.8264, 0.0546, 0.9435], ["O", 0.8219, 0.403, 0.9706], ["O", 0.3701, 0.0738, 0.5634], ["Tm", 0.3439, 0.6646, 0.7274], ["O", 0.8861, 0.029, 0.6999], ["Tm", 0.5028, 0.1707, 0.5302], ["O", 0.5266, 0.777, 0.9435], ["O", 0.6736, 0.9958, 0.593], ["Tm", 0.7345, 0.8728, 0.8021], ["O", 0.1786, 0.6697, 0.7033], ["Tm", 0.1088, 0.3484, 0.8489], ["Tm", 0.5509, 0.6795, 0.6498], ["Tm", 0.5014, 0.2146, 0.8984], ["Tm", 0.954, 0.1847, 0.9182], ["O", 0.9192, 0.9052, 0.792], ["Tm", 0.7365, 0.9883, 0.5305], ["Tm", 0.2268, 0.8697, 0.8129], ["O", 0.4808, 0.3464, 0.5105], ["Tm", 0.3864, 0.423, 0.8384], ["Tm", 0.0532, 0.5525, 0.6891], ["O", 0.1728, 0.5468, 0.9533], ["Tm", 0.9807, 0.8856, 0.7242], ["O", 0.5524, 0.4846, 0.6561], ["O", 0.5781, 0.6587, 0.8771], ["O", 0.3528, 0.8684, 0.4948], ["O", 0.129, 0.9647, 0.7589], ["O", 0.9741, 0.5618, 0.7596], ["Tm", 0.6909, 0.3865, 0.9244], ["O", 0.8367, 0.312, 0.691], ["O", 0.1663, 0.4444, 0.6426], ["Tm", 0.3495, 0.4654, 0.6518], ["O", 0.7001, 0.1807, 0.5247], ["Tm", 0.7236, 0.037, 0.8861], ["O", 0.6776, 0.1291, 0.6628], ["O", 0.0858, 0.5292, 0.865], ["O", 0.4277, 0.2362, 0.834], ["O", 0.6325, 0.5502, 0.9637], ["O", 0.9181, 0.5109, 0.6424], ["O", 0.3513, 0.3789, 0.9763], ["O", 0.3559, 0.8573, 0.7267], ["Tm", 0.1228, 0.5954, 0.8003], ["O", 0.7023, 0.0676, 0.8157], ["O", 0.3515, 0.9922, 0.8342], ["O", 0.0478, 0.3119, 0.9586], ["O", 0.9257, 0.3308, 0.8787], ["Tm", 0.8151, 0.6659, 0.7424], ["La", 0.5589, 0.4224, 0.575], ["Tm", 0.2116, 0.7687, 0.6439], ["O", 0.1143, 0.1898, 0.8915], ["Tm", 0.2279, 0.2538, 0.9411], ["O", 0.5923, 0.0371, 0.7303], ["O", 0.5306, 0.6698, 0.7195], ["O", 0.5464, 0.2308, 0.5905], ["Tm", 0.6863, 0.6736, 0.5527], ["O", 0.366, 0.4747, 0.722], ["O", 0.8335, 0.8266, 0.9696], ["O", 0.7393, 0.8116, 0.5103]]}, "definitions": "The barrier for holes is the channel's valence edge less the insulator's, and that for electrons is the insulator's conduction edge less the channel's. By our own rule, the glass's valence edge passes over one filled level for every 20 anions, which in oxides usually puts it 0.2 to 0.7 eV under the highest, and with nitrogen can put it further. Its conduction edge passes over up to as many empty levels that are spread over fewer than ten atoms.", "run_times": ["r²SCAN and HSE06 on the channel's crystal in our DFT code (8 atoms): 91 s on 16 vCPUs (AMD EPYC).", "melt, quench and vibrations of the glass with PET-MAD, 6 runs (100 atoms): 745 to 1,384 s each on 4 vCPUs (AMD EPYC, Intel Xeon).", "r²SCAN relaxation of the glass in our DFT code, 6 runs (100 atoms): 175 to 673 s each on 16 vCPUs (AMD EPYC, Intel Xeon).", "levels of the glass in our DFT code, once with HSE06 and twice with dielectric-dependent PBE0, 6 runs (100 atoms): 272 to 358 s each on 16 vCPUs (AMD EPYC, Intel Xeon).", "melt and quench of the insulator on the channel with PET-MAD, 10 runs (235 atoms): 714 to 1,458 s each on 16 vCPUs (AMD EPYC, Intel Xeon).", "r²SCAN relaxation of the stack in our DFT code, 10 runs (235 atoms): 340 to 862 s each on 16 vCPUs (AMD EPYC, Intel Xeon)."]}